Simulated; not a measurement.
{"formula": "KPb2LaSe4", "space_group": "P2/m", "property": "effective masses", "method": {"name": "r²SCAN+rVV10 without spin–orbit coupling or phonons, as the bare bands' conductivity masses, averaged over each edge's carriers at 300 K", "program": "The DFT code and BoltzTraP2 26.3.1", "known_error": "Without spin–orbit coupling, masses in compounds of Tl, Pb, Bi, Po or At can be far off, and in our tests on two lead chalcogenides were about four times the measured ones or more."}, "notes": ["A carrier's mass is the harmonic mean over directions.", "The distance to the next band is the least at one k-point, among the states within 0.1 eV of the edge.", "Spin–orbit coupling on its heavy atoms can change the masses markedly.", "Coordinates of k are in the reciprocal axes of the conventional cell.", "The remaining notes are on the crystal's structure and ground state.", "Without spin–orbit coupling, the gap in r²SCAN+rVV10 of a compound of Pb, Bi or Po can be far wider than the real one, as it is in PbTe and Bi₂Te₃.", "With spin–orbit coupling a gap in r²SCAN+rVV10 is usually too narrow, so it needn't be nearer the real one than the gap without."], "values": {"electron_mass_mₑ": 0.41, "electron_masses_by_direction_mₑ": {"along b": 0.23, "at 9° from the normal to the ab plane": 0.44, "at 9° from a": 1.5}, "electron_density_of_states_mass_mₑ": 0.47, "effective_density_of_conduction_states_at_300_K_per_cm3": 8e+18, "conduction_bottom_at": "zone-boundary point k = (0.5, 0, 0)", "distance_to_the_next_conduction_band_eV": 0.42, "hole_mass_mₑ": 0.84, "hole_masses_by_direction_mₑ": {"at 6° from the normal to the bc plane": 0.52, "at 6° from c": 0.93, "along b": 1.6}, "hole_density_of_states_mass_mₑ": 0.81, "effective_density_of_valence_states_at_300_K_per_cm3": 1.8e+19, "valence_top_at": "zone-boundary point k = (0.5, 0, 0)", "distance_to_the_next_valence_band_eV": 0.6}, "structure": {"cell": {"a": 7.6, "b": 4.383, "c": 7.575, "beta": 108.61}, "sites": [["K", "1a", 0, 0, 0], ["Pb", "1e", 0.5, 0.5, 0], ["Pb", "1g", 0.5, 0, 0.5], ["La", "1f", 0, 0.5, 0.5], ["Se", "2m", 0.2455, 0, 0.7376], ["Se", "2n", 0.2539, 0.5, 0.2674]], "relaxed_in": "r²SCAN+rVV10", "starting_structure": "a calculated one from the Alexandria database"}, "ground_state": {"method": "r²SCAN+rVV10", "program": "dft", "energy_above_hull_meV_per_atom": 57, "magnetic_order": "none"}, "run_times": {"this_property": ["r²SCAN+rVV10 single point with band energies, 5 runs (8 atoms, 36 k-points): from 8 s (bands at 72 k-points) to 18 s (bands at 265 k-points) on 16 vCPUs (Intel Xeon), summing to 66 s.", "r²SCAN+rVV10 single point with band energies (8 atoms, 36 k-points, bands at 12 k-points): 10 s on 4 vCPUs (Intel Xeon).", "BoltzTraP2, band interpolation and Boltzmann transport (8 atoms, 3 bands, 595 irreducible k-points): 28 s on 4 vCPUs (AMD EPYC).", "Together these used 20 vCPU-minutes."]}}